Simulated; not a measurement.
{"formula": "Rb2K2P3", "space_group": "Cmcm", "property": "relaxed structure and formation energy", "method": {"name": "r²SCAN+rVV10", "program": "dft"}, "notes": ["A learned potential took the relaxation's first steps, and DFT finished it. No distortion of lower symmetry was looked for, except any that an order of spins or orbitals brings, so the crystal may be unstable against one.", "The hull is built from a list of measured and predicted phases of these elements, in the same method. Most of those were relaxed by a learned potential and then loosely by DFT, which in a few left the potential's cell as it was.", "A label such as K1 counts that element's sites, in the structure's order.", "The formation energy is relative to bcc Rb, bcc K and black P (measured enthalpies usually start from red P or else from white P, which lies higher).", "Our list of phases has no other structure of this formula, so none was compared.", "Its gap is called direct or indirect in the zone of the magnetic cell, which is twice as large as the crystal's primitive cell and folds its bands.", "r²SCAN+rVV10 can choose the wrong magnetic order, or give one to a crystal that really has none."], "caution": "Some of these results are doubtful; see the notes after them.", "values": {"formation_energy_eV_per_atom": -0.511, "energy_above_hull_meV_per_atom": 7, "cohesive_energy_eV_per_atom": 2.53, "band_gap_eV": 0.28, "gap_is_direct": true, "least_direct_gap_eV": 0.28, "density_g_per_cm3": 2.58, "volume_Å3_per_atom": 31.47, "magnetic_order": "antiferromagnetic", "kind_of_order_is_decided_in_this_method": true, "net_moment_μB_per_formula_unit": 0.0, "dimensions_of_bonding": 3, "is_polar": false, "nearest_neighbours_Å": {"P–P": 2.18, "K–P": 3.31, "Rb–P": 3.43}, "neighbours": {"Rb": "6 P at 3.43 to 3.69 Å", "K1": "4 P at 3.37 Å [KP₄ square, angles 84 to 96°]", "K2": "7 P (4 at 3.31, 2 at 3.34 and 1 at 3.67 Å)", "P1": "2 P at 2.18 Å (118° apart), 3 K (2 at 3.34 and 1 at 3.67 Å) and 4 Rb at 3.47 Å", "P2": "1 P at 2.18 Å, 4 K (2 at 3.31 and 2 at 3.37 Å) and 4 Rb (2 at 3.43, 1 at 3.55 and 1 at 3.69 Å)"}, "shortest_distances_of_other_pairs_Å": {"K–K": 3.74, "Rb–K": 3.79}, "lowest_mixture_of_other_formulas": [{"formula": "RbK4P4", "space_group": "C2/m", "share_of_atoms": 0.505, "formation_energy_eV_per_atom": -0.542, "structure_is_from": "OQMD"}, {"formula": "Rb5P4", "space_group": "C2/m", "share_of_atoms": 0.413, "formation_energy_eV_per_atom": -0.521, "structure_is_by_analogy": true}, {"formula": "K3P", "space_group": "P6_3/mmc", "share_of_atoms": 0.082, "formation_energy_eV_per_atom": -0.36, "structure_is_from": "the Materials Project"}], "energy_above_that_mixture_meV_per_atom": 7}, "structure": {"cell": {"a": 5.017, "b": 11.744, "c": 14.953}, "sites": [["Rb", "8f", 0, 0.3033, 0.1108], ["K", "4a", 0, 0, 0], ["K", "4c", 0, 0.0138, 0.25], ["P", "4c", 0, 0.7016, 0.25], ["P", "8f", 0, 0.3945, 0.6253]], "relaxed_in": "r²SCAN+rVV10", "before_relaxation": {"source": "a calculated one, made by putting other elements into a structure from the Materials Project or the Crystallography Open Database and relaxing it with the learned potential PET-OMat", "space_group": "Cmcm", "cell": {"a": 5.076, "b": 12.094, "c": 15.244}, "sites": [["Rb", "8f", 0, 0.2957, 0.1127], ["K", "4a", 0, 0, 0], ["K", "4c", 0, 0.0093, 0.25], ["P", "4c", 0, 0.693, 0.25], ["P", "8f", 0, 0.4024, 0.6271]]}}, "notes_on_the_results": {"notes": ["In r²SCAN+rVV10, a gap as narrow as this crystal's is often half the real one, or less."], "on_the_method": {"known_error": "On compounds with a large volume per atom in our tests, it missed measured formation enthalpies by 0.06 eV per atom and volumes by 1.7% on average. Its competing phases and elements may have used any of our builds. Put on one zero, their energies agreed within 0.13 meV per atom in nine of ten, but about one magnetic run in fifty ended in another state."}}, "run_times": {"relaxation_and_ground_state": ["The learned potential PET-MAD, first guess at the structure, which DFT may not use (14 atoms): 12 s on 4 vCPUs (Intel Xeon).", "r²SCAN+rVV10 single point, 3 runs (14 atoms): from 26 s (80 k-points, light settings) to 55 s (24 k-points, spin-polarised) on 4 vCPUs (Intel Xeon), summing to 1.9 min.", "r²SCAN+rVV10 single point, 9 runs: from 9 s (14 atoms, 80 k-points, spin-polarised, light settings) to 38 s (28 atoms, 40 k-points, spin-polarised, light settings) on 16 vCPUs (Intel Xeon), summing to 3.6 min.", "r²SCAN+rVV10 relaxation, 2 runs: 27 s (14 atoms, 96 k-points, 6 steps) and 32 s (28 atoms, 24 k-points, spin-polarised, 5 steps) on 16 vCPUs (Intel Xeon).", "r²SCAN+rVV10 single point with band energies, 2 runs (28 atoms, 48 k-points, spin-polarised): 79 s (bands at 5 k-points) and 2.0 min (bands at 78 k-points) on 16 vCPUs (Intel Xeon).", "Together these used 2.2 vCPU-hours."]}}